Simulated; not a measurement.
{"material": "amorphous SiO₂/largely crystalline HfO₂ with an oxide layer of 50% B and 50% Ca", "family": "dipole layers between amorphous silica and largely crystalline hafnia", "design": {"dopant": "Ca", "codopant": "B", "share": 50}, "added_cations_1e14_per_cm2": {"B": 3.63, "Ca": 3.63}, "method": "Learned potentials made this structure. NEP89 quenched the two films, and PET-MAD relaxed them, and then, with every mass set to 25 u, melted the middle of the stack at 5000 K, held it at 3200 K for 4.5 ps, cooled it to 1400 K in 9 ps and then to 100 K, and relaxed it. r²SCAN at 500 eV (PAW, Γ point, dipole correction) then relaxed it for up to 12 steps, towards 0.12 eV/Å. Atoms tagged 0 stayed where the potentials put them, and those tagged 2 moved as one body. The undoped stacks' and crystalline oxides' values were calculated beforehand in the DFT code, with the same PAW files. A threshold shift is the vacuum step of a blank, which is the same stack with a layer of HfO₂, less this stack's.", "check_against_measurements": "This method missed its check: for six elements, differences between mean shifts were 0.32 V off, where 0.25 was allowed and predicting no change gives 0.44. That supports a large change's direction, and not its size. The other quantities are unchecked. No measured shift was compared for B. No measured shift was compared for Ca.", "limits": "There is no silicon channel, gate metal or fixed charge, and the layer was put at the interface by hand. The potentials have no explicit long-range electrostatics. PET-MAD's energies favour large dipoles more than r²SCAN's do, so it probably exaggerates differences between layers. The slab's free faces can set its gap. The melt's height is fixed by an assumed volume for each oxide, which the added thickness mostly repeats.", "note": "This is one small glass. Its step scatters from glass to glass by 0.6 to 1.2 V, depending on the layer, so only the mean of many is a prediction. A state's shares are as the DFT code divides it among the atoms, and another division would give other shares.", "zero_of_the_shifts": "The blank only adds HfO₂ to HfO₂, which should shift nothing, yet its vacuum step lies 0.26 ± 0.05 V from that of the stack with no layer, for an unknown cause. So the zero of these shifts is unsure by about that much, and those from the blank were mostly more negative than the measured ones.", "threshold_shift_of_all_cells_V": {"mean": -0.657, "standard_error": 0.076, "cells": 128, "mean_from_the_stack_with_no_layer": -0.392}, "r2SCAN": {"vacuum_step_hafnia_less_silica_eV": -0.54, "slab_gap_eV": 3.895, "highest_filled_state_shares": {"O": 0.95, "Si": 0.0, "Hf": 0.04, "Ca": 0.0, "B": 0.0}, "lowest_empty_state_shares": {"O": 0.43, "Si": 0.0, "Hf": 0.56, "Ca": 0.01, "B": 0.0}, "threshold_shift_V": -1.163, "largest_force_left_eV_per_angstrom": 0.106, "dopants": {"B": {"effective_coordination_number": 2.94, "oxygen_bond_angstrom": 1.373, "share_of_its_oxygens_on_Si": 0.25, "share_of_its_oxygens_on_Hf": 0.75}, "Ca": {"effective_coordination_number": 4.55, "oxygen_bond_angstrom": 2.3, "share_of_its_oxygens_on_Si": 0.71, "share_of_its_oxygens_on_Hf": 0.29}}, "Si_O_Si_bridges": 42, "oxygens_on_one_Si": 12, "O_O_bonds": 0}, "structure_from_the_learned_potentials": {"cell_angstrom": [10.5, 10.5, 28.0], "elements": "O O O O O Si Si Si Si O Si Si O O O O O O O O Si Si O O Si Si O O O O Si O O Si Si O O Si O O Si Si Si Si O Si O O O O O O Si Si O O O Si O O O O O Si O O O O O Si O O Hf O Hf Hf Hf Hf O O O O O O O O O O O Hf O O O O O O O O O O O O O O Hf Hf Hf O O O O O Hf Hf Hf O O O O O Hf Hf Hf Hf Hf Hf O Hf O Hf Hf O O O O O Hf Hf O O Hf O O O O O Ca Ca O Ca Ca O O B O O B O O B B O", "tags": "011010011110010011100101011000111100001111111011100001110000000000111001221111211121211221222121121212211212212121211212122122221122111121222112111111111111111111", "positions_angstrom": [[1.5, 6.109, 8.339], [2.806, 3.986, 10.616], [0.793, 9.096, 12.038], [9.453, 1.032, 5.012], [9.555, 4.348, 12.284], [4.208, 8.184, 6.017], [9.647, 2.476, 5.807], [9.358, 3.072, 11.259], [0.029, 5.602, 12.714], [4.313, 9.758, 10.719], [7.999, 4.89, 9.219], [3.072, 6.487, 8.206], [7.533, 4.379, 7.708], [9.793, 2.669, 15.609], [8.498, 3.562, 5.394], [2.8, 2.696, 7.331], [2.284, 1.532, 9.65], [1.294, 2.141, 17.145], [4.074, 5.962, 12.152], [9.347, 2.106, 7.37], [7.524, 4.675, 6.122], [3.294, 2.504, 13.598], [7.769, 8.031, 7.451], [4.303, 3.625, 13.005], [6.704, 9.218, 7.481], [0.002, 6.688, 8.67], [8.711, 1.634, 11.783], [3.265, 4.152, 5.247], [8.193, 6.123, 5.738], [9.105, 8.671, 5.211], [2.006, 2.578, 10.843], [8.681, 9.354, 11.397], [9.176, 0.528, 9.506], [5.296, 8.982, 14.108], [9.963, 10.041, 5.524], [0.976, 9.902, 5.004], [5.645, 8.907, 6.296], [2.952, 1.328, 8.196], [3.693, 9.115, 14.046], [6.657, 0.516, 10.408], [4.638, 5.12, 13.458], [2.863, 5.537, 11.099], [10.068, 8.373, 11.379], [8.245, 0.368, 10.831], [9.531, 5.482, 9.053], [2.338, 2.895, 5.775], [4.204, 1.563, 14.484], [3.436, 6.492, 9.843], [6.992, 5.885, 9.942], [3.351, 7.867, 7.37], [0.69, 3.065, 5.642], [9.98, 10.101, 7.146], [4.397, 5.188, 5.885], [5.281, 10.419, 9.666], [5.904, 9.088, 8.887], [5.948, 8.29, 12.788], [5.934, 4.643, 5.682], [2.359, 10.478, 5.619], [3.961, 5.355, 7.453], [3.424, 9.337, 5.197], [2.252, 0.192, 7.251], [2.692, 1.472, 5.024], [4.458, 0.77, 8.46], [8.807, 7.499, 6.344], [10.143, 7.243, 7.207], [4.354, 6.725, 5.27], [10.398, 7.799, 9.869], [0.42, 2.763, 10.892], [8.351, 3.52, 10.084], [9.003, 0.622, 7.927], [7.481, 0.161, 7.498], [1.41, 5.789, 11.798], [3.92, 5.017, 22.567], [5.07, 3.266, 22.992], [7.777, 8.562, 18.796], [9.477, 4.354, 19.094], [0.79, 3.897, 15.668], [0.546, 8.452, 18.483], [10.32, 3.276, 22.996], [9.363, 9.775, 18.218], [6.596, 6.88, 19.405], [0.913, 3.646, 19.398], [2.628, 3.274, 22.943], [7.739, 1.056, 16.71], [5.391, 5.017, 21.178], [10.413, 4.898, 17.34], [1.313, 6.691, 19.388], [5.39, 8.519, 21.176], [10.317, 10.275, 22.991], [5.96, 1.548, 15.545], [7.875, 10.273, 22.941], [7.917, 8.523, 20.984], [5.391, 1.52, 21.173], [0.72, 0.143, 16.03], [2.625, 10.27, 22.938], [8.021, 5.49, 15.191], [2.034, 3.077, 14.383], [2.669, 1.526, 20.983], [4.198, 10.29, 19.346], [2.668, 8.524, 20.979], [5.731, 7.842, 15.287], [5.067, 10.269, 22.988], [5.065, 6.767, 22.991], [0.336, 5.413, 14.292], [9.124, 6.395, 16.786], [1.256, 10.275, 21.465], [7.025, 1.582, 18.59], [7.918, 5.021, 20.986], [10.316, 6.772, 22.992], [3.809, 5.516, 14.781], [7.873, 6.776, 22.942], [2.612, 4.9, 16.704], [6.509, 3.27, 21.466], [9.719, 1.254, 16.993], [1.259, 3.276, 21.468], [6.84, 10.269, 19.372], [9.014, 2.485, 18.548], [7.92, 1.525, 20.985], [5.396, 1.676, 17.422], [7.877, 3.273, 22.943], [5.876, 5.146, 18.608], [3.918, 8.518, 22.564], [9.168, 8.522, 22.569], [2.481, 4.895, 18.828], [6.505, 6.769, 21.467], [9.171, 5.022, 22.57], [2.624, 6.774, 22.934], [3.923, 1.519, 22.567], [4.096, 6.221, 19.0], [3.029, 1.231, 18.816], [6.506, 10.271, 21.466], [0.14, 8.524, 21.179], [1.384, 10.329, 19.304], [6.451, 3.36, 19.378], [7.594, 7.88, 16.742], [3.548, 3.233, 18.922], [9.172, 1.524, 22.57], [3.977, 8.354, 19.011], [0.141, 1.528, 21.18], [2.669, 5.019, 20.981], [1.254, 6.773, 21.463], [9.657, 7.009, 12.363], [5.551, 8.496, 17.629], [0.139, 5.023, 21.177], [6.722, 3.372, 15.057], [5.041, 5.062, 16.776], [2.096, 8.804, 15.626], [7.629, 7.199, 13.652], [7.886, 5.101, 17.953], [2.749, 9.965, 12.176], [5.575, 7.464, 10.683], [2.936, 0.479, 16.852], [2.518, 8.369, 17.754], [7.031, 4.639, 14.744], [9.313, 7.167, 18.738], [2.637, 1.839, 12.192], [3.851, 5.144, 16.126], [6.148, 10.273, 14.62], [0.138, 7.733, 16.573], [6.225, 8.076, 16.535], [1.717, 0.936, 16.57], [6.244, 5.302, 13.69]]}, "structure_after_r2SCAN": {"cell_angstrom": [10.5, 10.5, 28.0], "elements": "O O O O O Si Si Si Si O Si Si O O O O O O O O Si Si O O Si Si O O O O Si O O Si Si O O Si O O Si Si Si Si O Si O O O O O O Si Si O O O Si O O O O O Si O O O O O Si O O Hf O Hf Hf Hf Hf O O O O O O O O O O O Hf O O O O O O O O O O O O O O Hf Hf Hf O O O O O Hf Hf Hf O O O O O Hf Hf Hf Hf Hf Hf O Hf O Hf Hf O O O O O Hf Hf O O Hf O O O O O Ca Ca O Ca Ca O O B O O B O O B B O", "tags": "011010011110010011100101011000111100001111111011100001110000000000111001221111211121211221222121121212211212212121211212122122221122111121222112111111111111111111", "positions_angstrom": [[1.5, 6.109, 8.339], [2.713, 4.033, 10.489], [0.72, 9.063, 12.048], [9.453, 1.032, 5.012], [9.503, 4.341, 12.219], [4.208, 8.184, 6.017], [9.647, 2.476, 5.807], [9.289, 3.069, 11.21], [-0.055, 5.616, 12.626], [4.259, 9.741, 10.66], [7.985, 4.898, 9.209], [3.072, 6.487, 8.206], [7.533, 4.379, 7.708], [9.674, 2.628, 15.355], [8.498, 3.562, 5.394], [2.8, 2.696, 7.331], [2.22, 1.521, 9.605], [1.158, 2.094, 16.925], [3.993, 6.012, 12.04], [9.347, 2.106, 7.37], [7.524, 4.675, 6.122], [3.202, 2.548, 13.456], [7.769, 8.031, 7.451], [4.212, 3.673, 12.885], [6.704, 9.218, 7.481], [-0.005, 6.677, 8.666], [8.679, 1.631, 11.761], [3.265, 4.152, 5.247], [8.193, 6.123, 5.738], [9.105, 8.671, 5.211], [1.91, 2.632, 10.733], [8.638, 9.349, 11.36], [9.161, 0.526, 9.503], [5.188, 9.003, 13.849], [9.963, 10.041, 5.524], [0.976, 9.902, 5.004], [5.645, 8.907, 6.296], [2.952, 1.328, 8.196], [3.589, 9.11, 13.769], [6.63, 0.52, 10.395], [4.551, 5.17, 13.326], [2.78, 5.566, 11.027], [10.01, 8.364, 11.342], [8.213, 0.364, 10.818], [9.533, 5.462, 9.054], [2.338, 2.895, 5.775], [4.095, 1.535, 14.265], [3.403, 6.536, 9.812], [6.989, 5.921, 9.892], [3.351, 7.867, 7.37], [0.69, 3.065, 5.642], [9.98, 10.101, 7.146], [4.397, 5.188, 5.885], [5.263, 10.414, 9.66], [5.902, 9.092, 8.877], [5.91, 8.318, 12.566], [5.934, 4.643, 5.682], [2.359, 10.478, 5.619], [3.961, 5.355, 7.453], [3.424, 9.337, 5.197], [2.252, 0.192, 7.251], [2.692, 1.472, 5.024], [4.458, 0.77, 8.46], [8.807, 7.499, 6.344], [10.143, 7.243, 7.207], [4.354, 6.725, 5.27], [10.372, 7.814, 9.832], [0.327, 2.797, 10.741], [8.258, 3.514, 10.06], [9.003, 0.622, 7.927], [7.481, 0.161, 7.498], [1.325, 5.815, 11.709], [3.714, 5.035, 22.27], [4.864, 3.284, 22.695], [7.6, 8.578, 18.507], [9.274, 4.337, 18.84], [0.643, 3.871, 15.5], [0.391, 8.476, 18.203], [10.114, 3.293, 22.699], [9.194, 9.789, 17.909], [6.397, 6.919, 19.109], [0.726, 3.645, 19.116], [2.422, 3.291, 22.646], [7.592, 1.041, 16.44], [5.185, 5.035, 20.881], [10.257, 4.902, 17.114], [1.119, 6.7, 19.096], [5.184, 8.537, 20.879], [10.111, 10.292, 22.694], [5.873, 1.563, 15.284], [7.669, 10.291, 22.644], [7.711, 8.54, 20.687], [5.185, 1.538, 20.876], [0.578, 0.125, 15.74], [2.419, 10.288, 22.642], [7.97, 5.462, 14.94], [1.952, 3.13, 14.236], [2.463, 1.543, 20.687], [4.007, 10.33, 19.048], [2.462, 8.542, 20.682], [5.582, 7.844, 15.013], [4.861, 10.287, 22.692], [4.859, 6.785, 22.694], [0.248, 5.458, 14.195], [8.998, 6.401, 16.538], [1.05, 10.293, 21.169], [6.859, 1.588, 18.317], [7.712, 5.039, 20.689], [10.11, 6.79, 22.695], [3.663, 5.616, 14.586], [7.668, 6.794, 22.645], [2.465, 4.919, 16.47], [6.303, 3.287, 21.169], [9.565, 1.204, 16.747], [1.053, 3.294, 21.171], [6.654, 10.274, 19.077], [8.842, 2.474, 18.262], [7.714, 1.543, 20.688], [5.254, 1.72, 17.13], [7.671, 3.291, 22.646], [5.704, 5.157, 18.354], [3.712, 8.536, 22.267], [8.962, 8.54, 22.272], [2.294, 4.93, 18.565], [6.299, 6.787, 21.17], [8.965, 5.04, 22.273], [2.418, 6.792, 22.638], [3.717, 1.537, 22.27], [3.919, 6.242, 18.713], [2.838, 1.279, 18.526], [6.3, 10.288, 21.169], [-0.066, 8.542, 20.882], [1.186, 10.35, 19.003], [6.293, 3.369, 19.092], [7.452, 7.874, 16.436], [3.384, 3.273, 18.646], [8.966, 1.542, 22.274], [3.833, 8.391, 18.726], [-0.065, 1.546, 20.883], [2.463, 5.037, 20.685], [1.048, 6.791, 21.166], [9.562, 7.0, 12.268], [5.408, 8.525, 17.333], [-0.066, 5.041, 20.88], [6.643, 3.369, 14.772], [4.898, 5.059, 16.522], [1.95, 8.769, 15.336], [7.542, 7.282, 13.546], [7.729, 5.124, 17.704], [2.621, 10.061, 12.01], [5.516, 7.438, 10.583], [2.799, 0.455, 16.564], [2.365, 8.379, 17.482], [6.96, 4.643, 14.496], [9.145, 7.21, 18.466], [2.519, 1.904, 12.072], [3.697, 5.18, 15.906], [6.054, 10.277, 14.361], [-0.01, 7.744, 16.302], [6.084, 8.086, 16.252], [1.575, 0.9, 16.297], [6.153, 5.358, 13.51]]}, "run_times": ["melt and quench of 2 cells with the learned potential PET-MAD, 64 runs (162 atoms): 2,116 to 6,489 s each on 4 vCPUs (AMD EPYC, Intel Xeon).", "r²SCAN relaxation, 128 runs (162 atoms): 113 to 1,052 s each on 16 vCPUs (AMD EPYC, Intel Xeon).", "HSE06 single point, 4 runs (162 atoms): 430 to 796 s each on 16 vCPUs (AMD EPYC, Intel Xeon)."]}